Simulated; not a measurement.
{"formula": "ScPdPt2", "space_group": "P4/mmm", "property": "Bader charges", "method": {"name": "r²SCAN, with Bader's analysis of the density", "program": "our DFT code", "known_error": "In our tests on over 100 crystals, our DFT code's and VASP's mean charges of an element differed by 0.01 e in the median, and by about 0.3 e at most, in perchlorates, where our DFT code's match a calculation with all the electrons."}, "notes": ["A Bader charge is not an oxidation state: in a salt it's usually smaller, and in an alloy it also counts how the atoms share the space.", "Our own script averages the atoms' charges, and gives any maximum of the density on a bond between two like atoms of a non-metal or metalloid to those atoms.", "Electrons between the atoms, as in an electride, count as an atom's unless the density has a maximum there.", "The values leave out spin–orbit coupling."], "structure": {"cell": {"a": 3.967, "c": 3.996}, "sites": [["Sc", "1a", 0, 0, 0], ["Pd", "1c", 0.5, 0.5, 0], ["Pt", "2e", 0, 0.5, 0.5]], "relaxed_in": "r²SCAN", "starting_structure": "a calculated one from the Alexandria database"}, "values": {"mean_charges_e": {"Sc": 1.7, "Pd": -0.31, "Pt": -0.7}, "mean_basin_volumes_Å3": {"Sc": 9.3, "Pd": 16.0, "Pt": 18.8}}, "ground_state": {"method": "r²SCAN", "program": "our DFT code", "energy_above_hull_meV_per_atom": 0, "magnetic_order": "none"}, "run_times": {"this_property": ["Our DFT code, r²SCAN single point with Bader charges (4 atoms, 3,168 k-points): 18 s on 4 vCPUs (AMD EPYC)."]}}